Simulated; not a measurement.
{"formula": "Ca2Mg3Cu4", "space_group": "C2/m", "property": "relaxed structure and formation energy", "method": {"name": "r²SCAN", "program": "dft", "known_error": "On alloys and other crystals with few anions or none in our tests, it missed measured formation enthalpies by 0.05 eV per atom and volumes by 1.5% on average. Its competing phases and elements may have used any of our builds. Put on one zero, their energies agreed within 0.13 meV per atom in nine of ten, but about one magnetic run in fifty ended in another state."}, "notes": ["A learned potential took the relaxation's first steps, and DFT finished it. No distortion of lower symmetry was looked for, except any that an order of spins or orbitals brings, so the crystal may be unstable against one.", "The hull is built from a list of measured and predicted phases of these elements, in the same method. Most of those were relaxed by a learned potential and then loosely by DFT, which in a few left the potential's cell as it was.", "In our tests the cohesive energies of 22 transition metals missed by 0.4 eV per atom on average, and a compound carries its elements' errors in proportion.", "The states at the Fermi level are averaged over about 0.1 eV.", "A label such as Mg1 counts that element's sites, in the structure's order.", "The formation energy is relative to fcc Ca, hcp Mg and fcc Cu.", "Our list of phases has no other structure of this formula, so none was compared."], "values": {"formation_energy_eV_per_atom": -0.064, "energy_above_hull_meV_per_atom": 61, "cohesive_energy_eV_per_atom": 2.83, "band_gap_eV": 0.0, "states_at_fermi_level_per_eV_per_atom": 0.37, "unenhanced_sommerfeld_coefficient_mJ_per_K2_per_mol_of_atoms": 0.88, "density_g_per_cm3": 3.8, "volume_Å3_per_atom": 19.79, "magnetic_order": "none", "dimensions_of_bonding": 3, "is_polar": false, "nearest_neighbours_Å": {"Cu–Cu": 2.37, "Mg–Cu": 2.64, "Ca–Cu": 2.88}, "neighbours": {"Ca": "6 Cu (1 at 2.88, 2 at 2.99 and 3 at 3.05 Å), 6 Mg (2 at 3.28, 2 at 3.56 and 2 at 3.65 Å) and 2 Ca at 3.58 Å", "Mg1": "4 Cu at 2.64 Å, 4 Mg (2 at 3.19 and 2 at 3.24 Å) and 4 Ca at 3.28 Å [distorted icosahedron]", "Mg2": "7 Cu at 2.77 to 2.93 Å, 3 Mg (1 at 3.19, 1 at 3.20 and 1 at 3.24 Å) and 4 Ca (2 at 3.56 and 2 at 3.65 Å)", "Cu1": "2 Cu at 2.45 Å (117° apart), 3 Mg (1 at 2.77 and 2 at 2.85 Å) and 4 Ca (1 at 2.88 and 3 at 3.05 Å)", "Cu2": "1 Cu at 2.37 Å, 6 Mg (2 at 2.64, 2 at 2.84 and 2 at 2.93 Å) and 2 Ca at 2.99 Å"}, "lowest_mixture_of_other_formulas": [{"formula": "CaMg2", "space_group": "P6_3/mmc", "share_of_atoms": 0.444, "formation_energy_eV_per_atom": -0.131, "structure_is_from": "the Materials Project"}, {"formula": "CaCu5", "space_group": "P6/mmm", "share_of_atoms": 0.333, "formation_energy_eV_per_atom": -0.115, "structure_is_from": "the Materials Project"}, {"formula": "CaMg2Cu9", "space_group": "P6_3/mmc", "share_of_atoms": 0.222, "formation_energy_eV_per_atom": -0.123, "structure_is_from": "OQMD"}], "energy_above_that_mixture_meV_per_atom": 61}, "structure": {"cell": {"a": 15.463, "b": 4.182, "c": 5.572, "beta": 98.58}, "sites": [["Ca", "4i", 0.3348, 0, 0.9162], ["Mg", "2a", 0, 0, 0], ["Mg", "4i", 0.1046, 0, 0.5487], ["Cu", "4i", 0.2687, 0, 0.4053], ["Cu", "4i", 0.4964, 0, 0.2864]], "relaxed_in": "r²SCAN", "before_relaxation": {"source": "a calculated one from the Alexandria database", "space_group": "C2/m", "cell": {"a": 15.206, "b": 4.267, "c": 5.625, "beta": 97.95}, "sites": [["Ca", "4i", 0.3336, 0, 0.9086], ["Mg", "2a", 0, 0, 0], ["Mg", "4i", 0.105, 0, 0.5496], ["Cu", "4i", 0.2721, 0, 0.4003], ["Cu", "4i", 0.4926, 0, 0.2845]]}}, "notes_on_the_results": {"notes": ["No lower state came from starting with parallel spins."]}, "run_times": {"relaxation_and_ground_state": ["The learned potential PET-MAD, first guess at the structure, which DFT may not use (9 atoms): 10 s on 4 vCPUs (AMD EPYC).", "r²SCAN single point, 2 runs (9 atoms): 9 s (200 k-points, light settings) and 13 s (64 k-points, spin-polarised) on 4 vCPUs (AMD EPYC).", "r²SCAN single point, 3 runs (9 atoms): from 8 s to 9 s (both of those: 200 k-points, spin-polarised, light settings) on 16 vCPUs (AMD EPYC), summing to 26 s.", "r²SCAN relaxation, 2 runs (9 atoms): 11 s (240 k-points, 5 steps) and 25 s (576 k-points, 4 steps) on 16 vCPUs (AMD EPYC).", "r²SCAN single point with band energies (9 atoms, 288 k-points, bands at 341 k-points): 16 s on 16 vCPUs (AMD EPYC).", "Together these used 23 vCPU-minutes."]}}